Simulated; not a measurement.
{"formula": "BaAgRhF6", "space_group": "P312", "property": "orbital make-up of the electronic states", "method": {"name": "r²SCAN, with Löwdin's projections of the states", "program": "our DFT code", "known_error": "In our tests on 61 crystals, our DFT code and VASP agreed within 0.05 eV on a centre and 1 point on a share nine times in ten, but another choice of orbitals often changes a share by 10 to 60% of itself, and typically moves a centre by 0.1 eV, or by 0.3 for an early metal's d and 0.7 for a metal's p."}, "notes": ["Our DFT code projects the states on free atoms' orbitals, made orthogonal by Löwdin's method, and our own script averages over energy, so counts and shares are approximate.", "A shell's centre is the mean energy of the middle 80% of its filled states, over all its element's atoms, and its marks are the means around their 10% and 90% points. Its count includes its share of the bonds, so a formally empty shell has one too.", "What a shell has below the lowest energy that is counted, as in the 2s bands of N, O and F, is left out, so its count can be short.", "Energies are from the valence-band top, and states are counted down to −12 eV, or −17 for Ba 5p. A shell may have gaps between its marks, so its centre is a mean and needn't be a level. Weight in a distant band can pull a mark far out, and the centre too.", "The shares of the highest filled and the lowest empty state are means over any states that are degenerate with them. Those within 0.3 eV can differ, since a flatter band nearby can outweigh that state.", "The rest of the states lies in shells that aren't named, such as most elements' outer s, or in no orbital, as between the atoms. Most metals' empty p shells aren't projected on, so their neighbours' counts and shares take in part of that weight.", "The empty d shell of Ba is projected on for the shares, and not for the counts.", "The d shell of Ba is wide enough to take in part of the neighbours' states, so its weight in the filled states can be too high.", "These states are calculated without spin–orbit coupling, which would split Ba 5p.", "The remaining notes are on the crystal's structure and ground state.", "r²SCAN puts Cu's and Ag's filled d levels too high, so such a compound's gap is typically 1 to 2 eV too narrow, and can close."], "structure": {"cell": {"a": 5.883, "c": 5.257}, "sites": [["Ag", "1a", 0, 0, 0], ["Ba", "1d", "1/3", "2/3", 0.5], ["Rh", "1e", "2/3", "1/3", 0], ["F", "6l", 0.389, 0.0548, 0.7859]], "relaxed_in": "r²SCAN", "starting_structure": "a calculated one from the Alexandria database"}, "values": {"filled_shells": {"Ag 4d": {"electrons_per_atom": 10.0, "centre_eV": -0.95, "lower_mark_eV": -2.6, "upper_mark_eV": -0.3}, "Ba 5p": {"electrons_per_atom": 5.9, "centre_eV": -11.34, "lower_mark_eV": -11.4, "upper_mark_eV": -10.2}, "Rh 4d": {"electrons_per_atom": 7.0, "centre_eV": -1.83, "lower_mark_eV": -5.9, "upper_mark_eV": 0.0}, "F 2p": {"electrons_per_atom": 5.7, "centre_eV": -4.31, "lower_mark_eV": -5.7, "upper_mark_eV": -2.6}}, "shares_within_0.3_eV_of_the_valence_band_top_percent": {"Rh 4d": 61, "F 2p": 23, "Ag 4d": 14, "Ba 5d": 1, "the rest": 2}, "shares_within_0.3_eV_of_the_conduction_band_bottom_percent": {"Rh 4d": 65, "F 2p": 26, "Ba 5d": 2, "the rest": 6}, "shares_of_the_highest_filled_state_percent": {"Rh 4d": 58, "F 2p": 26, "Ag 4d": 15, "the rest": 1}, "shares_of_the_lowest_empty_state_percent": {"Rh 4d": 64, "F 2p": 22, "Ba 5d": 6, "the rest": 8}}, "ground_state": {"method": "r²SCAN", "program": "our DFT code", "energy_above_hull_meV_per_atom": 59, "magnetic_order": "none"}, "notes_on_the_results": {"notes": ["The highest energy at which Ba 5p holds most of the states is −11.27 eV, and the next band begins 5.10 eV above that."]}, "run_times": {"this_property": ["Our DFT code, r²SCAN single point with density of states, 2 runs (9 atoms, 5×5×5 k-mesh, 11×11×11 k-mesh for the density of states): 13 to 15 s each on 16 vCPUs (AMD EPYC).", "Of these, the runs added for the analysis of the shells (methods run: r²SCAN) used 4.0 vCPU-minutes.", "Of these, the runs added for the analysis of the band edges (methods run: r²SCAN) used 3.5 vCPU-minutes.", "A calculation may also rest on runs that weren't added for it."]}}